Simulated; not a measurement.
{"formula": "InTa0.1Nb0.9O4", "space_group": "P2/c", "property": "random alloy", "of": {"alloy": "InTa1-xNbxO4", "x": 0.9}, "method": {"name": "r²SCAN on a special quasirandom cell of 120 atoms, at 0 K and without the entropy of mixing; the gap is HSE06's without spin–orbit coupling, self-consistent on one k-point, plus what a dense mesh adds in the end members, and with degenerate band edges averaged", "program": "The DFT code, and icet 4.0 for the arrangement"}, "notes": ["A point with no name holds a band edge of an end member, and in the alloy may lie on a valley's slope.", "In our tests two codes' mixing energies differed by up to 1.3 meV per atom, which here would be 0.09 eV in the interaction parameter.", "The cell holds only 2 Ta atoms, so it is a rough stand-in for a random alloy, above all for the bowing.", "The distances are means over each shared site's 6 nearest atoms.", "Coordinates of k are in the reciprocal axes of the conventional cell."], "structure": {"cell": {"a": 4.857, "b": 5.798, "c": 5.155, "beta": 91.05}, "sites": [["In", "2e", 0, 0.1807, 0.25], [{"Ta": 0.1, "Nb": 0.9}, "2f", 0.5, 0.6777, 0.25], ["O", "4g", 0.2403, 0.119, 0.5986], ["O", "4g", 0.2852, 0.3973, 0.0617]], "relaxed_in": "r²SCAN", "starting_structure": "one between the relaxed InTaO4 and InNbO4, both begun in the structure of InTaO4, which is a measured one from the Crystallography Open Database"}, "values": {"band_gap_eV": 4.84, "band_gap_with_spin_orbit_eV": 4.84, "gap_type": "indirect", "valence_top_at": "near k = (0.33, 0, −0.26)", "conduction_bottom_at": "near k = (0.13, 0, 0.45)", "least_direct_gap_eV": 4.98, "gaps_to_the_conduction_edge_at_other_points_eV": {"near k = (0.04, 0.5, −0.13)": 4.91, "zone-boundary point k = (0, 0.5, 0)": 4.92, "near k = (0.23, 0, −0.4)": 4.92, "near k = (0.27, 0.5, −0.36)": 5.11}, "bowing_at_this_x_eV": 0.27, "end_members_gaps_in_this_structure_eV": {"InTaO4": 5.32, "InNbO4": 4.81}, "mixing_energy_meV_per_atom": 0.0, "interaction_parameter_eV_per_shared_site": -0.003, "formation_energy_eV_per_atom": -2.522, "density_g_per_cm3": 6.42, "volume_Å3_per_atom": 12.09, "volume_above_vegards_law_percent": 0.0, "mean_nearest_neighbour_distances_Å": {"Ta–O": 2.0, "Nb–O": 2.01}}, "ground_state": {"method": "r²SCAN", "program": "dft", "energy_above_hull_meV_per_atom": 0}, "notes_on_the_results": {"notes": ["The structure is the supercell's average, in InTaO4's symmetry, and the atoms lie up to 0.02 Å from its sites. A learned potential took the relaxation's first steps, and DFT finished it.", "The formation energy is relative to tetragonal In, bcc Nb, bcc Ta and O₂ molecules."], "on_the_method": {"known_error": "In our tests on 35 oxides of early transition metals to which it gave over 4 eV, HSE06's gap was always wider than the measured one, mostly an edge of absorption, by 1.0 eV on average."}}, "run_times": {"this_property": ["r²SCAN single point, 3 runs (12 atoms): from 5 s (48 k-points) to 14 s (72 k-points, spin-polarised) on 4 vCPUs (Intel Xeon), summing to 30 s.", "r²SCAN relaxation (12 atoms, 72 k-points, 6 steps): 8 s on 4 vCPUs (Intel Xeon).", "r²SCAN single point with band energies (12 atoms, 72 k-points, bands at 149 k-points): 15 s on 16 vCPUs (Intel Xeon).", "r²SCAN single point with band energies, 2 runs (12 atoms, 72 k-points): 6 s (bands at 20 k-points) and 7 s (bands at 21 k-points) on 4 vCPUs (Intel Xeon).", "r²SCAN+SOC single point with band energies (12 atoms, 48 k-points, bands at 16 k-points): 6 s on 16 vCPUs (AMD EPYC).", "The learned potential PET-MAD, first guess at the structure, which DFT may not use (12 atoms): 9 s on 4 vCPUs (AMD EPYC).", "r²SCAN single point, 4 runs (12 atoms): from 8 s (80 k-points) to 19 s (72 k-points, spin-polarised) on 4 vCPUs, summing to 55 s.", "r²SCAN relaxation (12 atoms, 72 k-points, 6 steps): 27 s on 4 vCPUs (Intel Xeon).", "r²SCAN relaxation (120 atoms, 2×2×2 k-mesh, 5 steps): 90 s on 16 vCPUs (Intel Xeon).", "r²SCAN single point with band energies, 2 runs: 8 s (12 atoms, 72 k-points, bands at 149 k-points) and 47 s (120 atoms, 1 k-point, bands at 7 k-points) on 16 vCPUs (Intel Xeon).", "r²SCAN single point with band energies, 4 runs (12 atoms): from 9 s (72 k-points, bands at 20 k-points) to 13 s (72 k-points, bands at 60 k-points) on 4 vCPUs (Intel Xeon), summing to 40 s.", "The learned potential PET-MAD, relaxations of the shaken end members, with the choice of their supercell (120 atoms): 50 s on 4 vCPUs (AMD EPYC).", "HSE06 single point with band energies, 4 runs (12 atoms, bands at 7 k-points): from 12 s (36 k-points) to 24 s (10 k-points) on 16 vCPUs (Intel Xeon), summing to 73 s.", "icet and the learned potential PET-MAD, search for a special quasirandom structure, and its relaxation to start DFT from (120 atoms): 33 s on 4 vCPUs (AMD EPYC).", "r²SCAN+SOC single point with band energies, 2 runs (12 atoms, 10 k-points, bands at 7 k-points): 15 s each on 4 vCPUs (Intel Xeon).", "HSE06 single point with unfolded bands (120 atoms, 1 k-point, bands at 7 k-points): 62 min on 16 vCPUs (Intel Xeon).", "Together these used 18 vCPU-hours.", "Of these, the runs added for a random alloy's supercell (methods run: r²SCAN, a learned potential, HSE06, r²SCAN+SOC) used 18 vCPU-hours.", "A calculation may also rest on runs that weren't added for it.", "Its runs, timed or not, include those on its pure end members."]}}